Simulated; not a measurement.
{"formula": "MoMnCo2", "space_group": "P4/mmm", "property": "optical response and colour of a metal", "method": {"name": "r²SCAN", "program": "dft", "known_error": "In our tests on 21 metals, its reflectance near 633 nm missed the measured one by 4 percentage points in the median, but by 19 to 28 in copper, TiN and AuAl₂, and in an earlier test by 38 in VN."}, "notes": ["The spectrum is that of independent particles, without local fields or spin–orbit coupling. The free electrons' damping isn't calculated, but taken as 0.1 eV. The transitions between bands are smeared by 0.1 eV, and their lifetimes, which would smooth peaks and dips, are left out.", "A reflectance is a flat surface's at normal incidence, and the colour is that of its mirror reflection in daylight. They and ε are means over polarisations. The film is free-standing and has that mean ε, and the sunlight is AM1.5G. The sphere is far smaller than the wavelength, and a value for a range is a mean over photon energy. The dip is the lowest clear local minimum from 390 to 750 nm, and its place is only rough.", "These are the figures of the magnetic order that is given, and can change much with that order. The plasma energy and colour can be far off if the moments are false.", "The lowest plasmon is taken as the first energy at which ε₁ rises through zero with an ε₂ under 2, or under 5 if that zero is sharp. The strongest peak of energy loss can lie far higher. Over 8 eV ε₁ often grazes zero, so the plasmon can be many eV wide, and another zero could have counted. Its energy hasn't been tested against measurement.", "The remaining notes are on the crystal's structure and ground state.", "r²SCAN puts the magnetic metals Cr, Fe and Co too low in energy beside many of their compounds, so one that has been made can seem unstable, most of all where that element is among its competing phases.", "r²SCAN can give a metal moments that are too large, or that the real one lacks, and can choose the wrong order."], "caution": "The crystal's structure or ground state is in some doubt; see the notes after the results.", "values": {"unscreened_plasma_energy_of_free_electrons_eV": 4.5, "least_unscreened_plasma_energy_over_polarisations_eV": 4.24, "polarisation_of_plasmon_and_onset": "along c", "lowest_plasmon_eV": 9.81, "interband_onset_eV": null, "reflectance_percent": {"450 nm": 60, "550 nm": 56, "633 nm": 54, "650 nm": 54}, "permittivity_at_633_nm": {"ε1": 13, "ε2": 27}, "dip_in_reflectance": {"wavelength_nm": 720, "reflectance_percent": 52}, "interband_ε2": {"0.5 eV": 34, "0.75 eV": 38, "1 eV": 30, "1.25 eV": 27, "1.5 eV": 24, "2 eV": 27, "3 eV": 24, "5 eV": 8.6}, "colour_CIELAB": {"L*": 80, "a*": -1, "b*": -3, "C*": 3}, "sunlight_absorbed_by_an_opaque_piece_percent": 42, "daylight_through_a_10_nm_film_percent": 14, "width_of_hyperbolic_range_eV": 0.0, "absorption_of_a_small_sphere_in_water_um2_per_um3": {"400 to 700 nm": 8.5, "700 to 1350 nm": 4.7}, "mean_interband_ε2_from_800_to_2500_nm": 31}, "structure": {"cell": {"a": 4.21, "c": 2.881}, "sites": [["Mo", "1a", 0, 0, 0], ["Mn", "1c", 0.5, 0.5, 0], ["Co", "2e", 0, 0.5, 0.5]], "relaxed_in": "r²SCAN", "starting_structure": "a calculated one from the Alexandria database"}, "ground_state": {"method": "r²SCAN", "program": "dft", "energy_above_hull_meV_per_atom": 116, "magnetic_order": "ferromagnetic"}, "notes_on_the_results": {"notes": ["The free electrons' plasma energy is 4.50 eV (4.2 across c and 5.0 along c). The plasmon is given for light polarised along c, where the crystal conducts best. That polarisation's ε₁ first rises through zero at 1.02 eV, but with an ε₂ of 27 that is too damped to count as a plasmon. The lowest zero that is sharp, or has little loss, is the plasmon at 9.81 eV.", "Up to 8 eV, the mean ε₂ of the transitions between bands has a local peak of 30 at 2.5 eV. For light polarised along c, the ε₂ of the transitions between bands is already over 1 at 0.3 eV, the lowest energy that is looked at, so no onset is given. A clear window, in which it stays under 1 just above the plasmon, is looked for only where the plasmon lies under 5 eV.", "At 633 nm, depending on the polarisation, it reflects 52% across c and 58% along c, a contrast of 5 points by the unrounded values.", "The absorption of a small sphere of it in water has no strong, clear peak between 0.5 and 5 eV, but rises to 51 μm² per μm³ by 5 eV. The sphere's plasmon needs ε₁ near −3.5 and a small ε₂.", "The remaining notes are on the crystal's structure and ground state.", "The crystal's relaxation moved far from the starting structure."]}, "run_times": {"this_property": ["r²SCAN single point with independent-particle optics (4 atoms, 3,872 k-points, 1,936-point k-mesh for the optics, 73 bands, k·p interpolation between the k-points, spin-polarised): 1.7 min on 4 vCPUs (AMD EPYC)."]}}